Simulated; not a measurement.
{"title": "B(C₂H₅)₃(g) → B(C₂H₅)₂* + C₂H₅*, at two top atoms that face each other across a trough (bare Ga and bare N) on GaN(10-10)", "sort": "dissociative adsorption", "process": "epitaxy on GaN from the vapour, or its doping, pretreatment or contamination", "equation": "B(C₂H₅)₃(g) → B(C₂H₅)₂* + C₂H₅*", "surface": "GaN(10-10): the unreconstructed m-plane. It is clean. The site is two top atoms that face each other across a trough (Ga and N), which are bare. In the equation, * marks a group on the surface.", "molecules": ["triethylborane"], "series": [{"series": "dissociative adsorption, as the reaction changes (crystal: GaN; face: (10-10); cover of the other sites: none; at two top atoms that face each other across a trough (bare Ga and bare N))", "what_changes": "the reaction", "here": "B(C₂H₅)₃(g) → B(C₂H₅)₂* + C₂H₅*"}, {"series": "dissociative adsorption, as the site changes (reaction: B(C₂H₅)₃(g) → B(C₂H₅)₂* + C₂H₅*; crystal: GaN; face: (10-10); cover of the other sites: none)", "what_changes": "the site", "here": "at two top atoms that face each other across a trough (bare Ga and bare N)"}, {"series": "dissociative adsorption, as the crystal changes (reaction: B(C₂H₅)₃(g) → B(C₂H₅)₂* + C₂H₅*; face: (10-10); cover of the other sites: none; site: two top atoms that face each other across a trough)", "what_changes": "the crystal", "here": "GaN, at two top atoms that face each other across a trough (bare Ga and bare N)"}], "method": {"slab": "The slab has 6 atomic layers, and was built at the bulk's r²SCAN+rVV10 lattice constants. Its lowest two layers are held, as is the underside's ending of H. The top's reconstruction and cover were chosen, and weren't tested against others. For this record DFT relaxed all but the 48 held atoms of the slab's 112 (Ga₄₈N₄₈H₁₆), in a periodic cell of 12.71 by 10.35 Å at 90° (1.32 nm²) that is 25 Å high.", "dft": "Plane-wave PAW DFT in our DFT code, with a cutoff of 510 eV (around which the plane waves fade out), a 2×2 mesh of k-points shifted from Γ by 0.5 and 0.5 of a step, Gaussian smearing of 0.02 eV and a dipole correction. Each gas is one molecule in a box, at the same cutoff. Structures were converged on r²SCAN+rVV10's own forces, to 0.03 eV/Å unless a doubt says otherwise, by our optimiser, in which a learned potential only chooses the next point. Each energy is then a single point with a search for lower electronic states, magnetic ones included. The values in HSE06-D3(BJ), rev-vdW-DF2, RPBE and ωB97M-V are such single points on r²SCAN+rVV10's structures, and not those methods' own minima or saddles. RPBE has no dispersion term, so can put a state that dispersion binds, as it does a large adsorbed molecule, far too high. The values on a finer k-mesh are single points on the same structures. VASP 6.6.1 repeated r²SCAN+rVV10's single points, with its own PAW datasets and a cutoff of 600 eV.", "search": "Paths were searched with the potential PET-MAD (PET-MAD-S 1.6, learned from r²SCAN without spin), with D3(BJ) added. From 2 choices of reacting atoms it relaxed 107 poses with the bonds half made, tried to climb from 18 of them to saddles, and drove the bonds from 10 other starts, and found 14 paths, repeats included. The choices were of these sorts: B(C₂H₅)₂ goes to the Ga atom and C₂H₅ to the N atom; B(C₂H₅)₂ goes to the N atom and C₂H₅ to the Ga atom. 4 of the lowest paths were then tried in DFT. The record gives one that runs downhill from the gas if there is one, and otherwise the lowest, preferring those without side reactions. Each saddle has a negative curvature in DFT, and was followed down on both sides. A lower path, or another reaction altogether, may exist. Any barrier between the gas and the path's start wasn't searched for in DFT.", "zero_point_terms": "They are harmonic, from the vibrations of 15 atoms at and around the reacting bonds, with all the others held. Each is for r²SCAN+rVV10's own states, and needn't suit a method whose value is between others. None is given for a value whose free molecule isn't wholly among those atoms.", "warnings": "The optimiser's points go through the program's interface for dynamics, which can warn of a trajectory's energy whenever the search jumps to an unrelated structure. A real change of electronic state at a given structure shows against its single point, and is then listed as a doubt."}, "known_errors": ["This sort of step missed our check against measurements. Against 3 measured activation energies of hydrides' and HCl's sticking on Si(001) and Ge(001), with zero-point terms added and the lowest of our mechanisms for each, r²SCAN+rVV10 was off by 0.33 eV on average (98% of their mean size), and too low in each. On the same structures the error was 0.26 eV (77%) in HSE06-D3(BJ), 0.21 eV (62%) in rev-vdW-DF2, 0.19 eV (57%) in RPBE. An apparent activation energy of sticking is only a rough measure of the saddle's energy from the gas.", "In 94 random steps of this kind, a second search with two to four times the tries found a path more than 0.1 eV lower, or one with no barrier, in 6, where barriers averaged 1.0 eV. Six slower ones hadn't ended, and neither search can find a mechanism that wasn't among its routes.", "On our structures, mostly of non-metals, VASP's single points repeated 133 of r²SCAN+rVV10's barriers to 0.008 eV on average (1% of their mean size), and 159 reaction energies to 0.012 eV (1%). A finer k-mesh moved such values by under 0.01 eV on average (under 1%), and by 0.17 eV at most.", "Energies are electronic ones, extrapolated to no smearing, with no zero-point, thermal or entropy terms and no spin–orbit coupling. They hold for this slab and coverage, and the slab's size wasn't varied for this case."], "reacting_bonds": {"site_and_mechanism": "B(C₂H₅)₂ goes to the N atom and C₂H₅ to the Ga atom", "bonds_to_form": ["B113–N14", "C114–Ga2"], "bonds_to_break": ["B113–C114"]}, "outcome": "One saddle was found on the path.", "values": [{"quantity": "barrier", "definition": "The energy of the saddle less that of the adsorbed complex. The path itself starts 0.08 eV above the latter, and no barrier between those two was calculated.", "eV": {"r²SCAN+rVV10": 0.55, "HSE06-D3(BJ)": 0.55, "rev-vdW-DF2": 0.58, "RPBE": 0.6, "ωB97M-V": 0.5, "r²SCAN+rVV10 on a finer k-mesh": 0.55, "r²SCAN+rVV10 in VASP": 0.55}, "agreement": "The slab's 4 methods with dispersion span 0.08 eV, or 15% of r²SCAN+rVV10's value.", "zero_point_term_to_add_eV": {"r²SCAN+rVV10": -0.04}}, {"quantity": "saddle's energy from the gas", "definition": "The energy of the saddle less that of the reactants apart. It's negative where the saddle lies below the gas's level.", "eV": {"r²SCAN+rVV10": -1.09, "HSE06-D3(BJ)": -1.24, "rev-vdW-DF2": -0.84, "RPBE": 0.84, "ωB97M-V": -1.18, "r²SCAN+rVV10 on a finer k-mesh": -1.1, "r²SCAN+rVV10 in VASP": -1.07}, "agreement": "The slab's 4 methods with dispersion agree on the sign, and span 0.40 eV, or 37% of r²SCAN+rVV10's value. RPBE, without dispersion, has the opposite sign to r²SCAN+rVV10."}, {"quantity": "reverse barrier", "definition": "The energy of the saddle less that of the path's end.", "eV": {"r²SCAN+rVV10": 0.79, "HSE06-D3(BJ)": 0.81, "rev-vdW-DF2": 0.78, "RPBE": 0.98, "ωB97M-V": 0.85, "r²SCAN+rVV10 on a finer k-mesh": 0.79, "r²SCAN+rVV10 in VASP": 0.8}, "agreement": "The slab's 4 methods with dispersion span 0.07 eV, or 9% of r²SCAN+rVV10's value.", "zero_point_term_to_add_eV": {"r²SCAN+rVV10": -0.04}}, {"quantity": "largest rise", "definition": "Each method's own largest rise from one state to a later one, between the reactants and the products, among the states that it calculated. In r²SCAN+rVV10 it's from the adsorbed complex to the saddle.", "eV": {"r²SCAN+rVV10": 0.55, "HSE06-D3(BJ)": 0.55, "rev-vdW-DF2": 0.58, "RPBE": 0.84, "ωB97M-V": 0.5, "r²SCAN+rVV10 on a finer k-mesh": 0.55, "r²SCAN+rVV10 in VASP": 0.55}, "agreement": "The slab's 4 methods with dispersion span 0.08 eV, or 15% of r²SCAN+rVV10's value.", "zero_point_term_to_add_eV": {"r²SCAN+rVV10": -0.04}}, {"quantity": "adsorption energy", "definition": "The energy of the adsorbed complex less that of the reactants apart. It's negative where the gas binds. In that state N14–B113 formed already, though none of the step's bonds has parted. Only places near the reacting sites were searched.", "eV": {"r²SCAN+rVV10": -1.65, "HSE06-D3(BJ)": -1.79, "rev-vdW-DF2": -1.42, "RPBE": 0.24, "ωB97M-V": -1.68, "r²SCAN+rVV10 on a finer k-mesh": -1.65, "r²SCAN+rVV10 in VASP": -1.62}, "agreement": "The slab's 4 methods with dispersion agree on the sign, and span 0.37 eV, or 22% of r²SCAN+rVV10's value. RPBE, without dispersion, has the opposite sign to r²SCAN+rVV10."}, {"quantity": "reaction energy", "definition": "The energy of the path's end less that of the reactants apart. It's negative where the step releases energy. The product is the minimum in which this path ends, and may not be the lowest.", "eV": {"r²SCAN+rVV10": -1.88, "HSE06-D3(BJ)": -2.04, "rev-vdW-DF2": -1.62, "RPBE": -0.13, "ωB97M-V": -2.03, "r²SCAN+rVV10 on a finer k-mesh": -1.89, "r²SCAN+rVV10 in VASP": -1.87}, "agreement": "The slab's 4 methods with dispersion agree on the sign, and span 0.42 eV, or 22% of r²SCAN+rVV10's value. RPBE, without dispersion, has the same sign as r²SCAN+rVV10."}], "rate_constants": {"about": "log₁₀ of rates in s⁻¹ over one saddle at one site, by harmonic transition-state theory. Each takes its method's energies, and r²SCAN+rVV10's quantum vibrations of the atoms that the zero-point terms cover, with those under 50 cm⁻¹ raised to that. The spread is that of the methods with dispersion. It isn't the whole error, since tunnelling, other paths, anharmonic motion and the other atoms' entropy are left out. None is given where a barrier is too low for the theory, or from a molecule that the method binds by under 3kT. They haven't been checked against measurements, and aren't rates of growth or etching.", "tables": [{"of": "From the adsorbed complex over the saddle. The molecule can desorb instead, so this doesn't rank gases by how readily they react.", "rates": [{"celsius": 700, "log10_per_second": {"r²SCAN+rVV10": 10.4, "HSE06-D3(BJ)": 10.4, "rev-vdW-DF2": 10.2, "RPBE": null, "ωB97M-V": 10.6}, "spread_in_decades": 0.4}, {"celsius": 900, "log10_per_second": {"r²SCAN+rVV10": 10.9, "HSE06-D3(BJ)": 10.9, "rev-vdW-DF2": 10.7, "RPBE": null, "ωB97M-V": 11.1}, "spread_in_decades": 0.4}, {"celsius": 1100, "log10_per_second": {"r²SCAN+rVV10": 11.2, "HSE06-D3(BJ)": 11.2, "rev-vdW-DF2": 11.1, "RPBE": null, "ωB97M-V": 11.4}, "spread_in_decades": 0.3}]}, {"of": "Backwards from the path's end over the saddle.", "rates": [{"celsius": 700, "log10_per_second": {"r²SCAN+rVV10": 8.8, "HSE06-D3(BJ)": 8.8, "rev-vdW-DF2": 8.9, "RPBE": 7.9, "ωB97M-V": 8.5}, "spread_in_decades": 0.4}, {"celsius": 900, "log10_per_second": {"r²SCAN+rVV10": 9.5, "HSE06-D3(BJ)": 9.4, "rev-vdW-DF2": 9.6, "RPBE": 8.7, "ωB97M-V": 9.3}, "spread_in_decades": 0.3}, {"celsius": 1100, "log10_per_second": {"r²SCAN+rVV10": 10.0, "HSE06-D3(BJ)": 9.9, "rev-vdW-DF2": 10.0, "RPBE": 9.3, "ωB97M-V": 9.8}, "spread_in_decades": 0.2}]}]}, "states": {"about": "All of these are r²SCAN+rVV10's, unless a key names another method. An atom's number is its place in the cell, and a bonded neighbour is any atom within about 1.3 times the sum of the covalent radii, which at a saddle can be a mere contact. Energies count from the surface before the step, with any arriving gas far away. An imaginary wavenumber is from DFT's curvature along a direction that the optimiser's model gave, so its size is a lower limit. Stiff vibrations are the harmonic ones above 1300 cm⁻¹, of the atoms around the reacting bonds alone. A slab's gap and edges are those of the whole thin slab at its k-points, surface states and underside included, so they aren't the material's own. Those points omit Γ, so they can overstate even the slab's gap, and serve only to compare states. Where a molecule has no bound empty level, its LUMO is a state of its box. The dipole is the whole cell's, and is positive where its positive end is on top.", "in_order": [{"state": "the surface before the step", "is": "a minimum", "bonded_neighbours_Å": {"Ga2": "N6 1.81, N22 1.90, N23 1.90", "N14": "Ga10 1.81, Ga18 1.88, Ga19 1.88"}, "bader_charges_e": {"Ga2": 1.55, "N14": -1.59}, "gap_eV": {"r²SCAN+rVV10": 2.66, "HSE06-D3(BJ)": 3.49}, "band_edges_from_the_vacuum_eV": {"r²SCAN+rVV10": {"highest_filled": -5.93, "lowest_empty": -3.26}, "HSE06-D3(BJ)": {"highest_filled": -6.32, "lowest_empty": -2.84}}, "dipole_e_Å": 0.14}, {"state": "the arriving gas", "is": "a molecule of BC₆H₁₅", "lengths_Å": {"B113–C114": 1.57}, "stiff_vibrations_per_cm": [1472, 3009, 3046], "bonded_neighbours_Å": {"B113": "C128 1.57, C121 1.57, C114 1.57", "C114": "H119 1.09, H120 1.10, C115 1.54, B113 1.57"}, "bader_charges_e": {"B113": 2.05, "C114": -0.62}, "homo_lumo_gap_eV": {"r²SCAN+rVV10": 5.88, "HSE06-D3(BJ)": 6.75}}, {"state": "the adsorbed complex", "is": "a minimum off the path, the lowest that was found with the gas whole, which may lie at another site", "energy_eV": -1.65, "lengths_Å": {"B113–C114": 1.64, "B113–N14": 1.68, "H131–Ga10": 1.92}, "stiff_vibrations_per_cm": [1387, 2602, 2991], "bonded_neighbours_Å": {"Ga10": "N14 1.88, N31 1.90, N30 1.90, H131 1.92", "N14": "B113 1.68, Ga10 1.88, Ga19 1.95, Ga18 1.96", "B113": "C114 1.64, C121 1.64, C128 1.64, N14 1.68", "C114": "H120 1.10, H119 1.13, C115 1.53, B113 1.64", "H131": "C129 1.13, Ga10 1.92"}, "bader_charges_e": {"Ga10": 1.62, "N14": -1.7, "B113": 2.01, "C114": -0.47, "H131": -0.13, "sum over the atoms from the gas": 0.02}, "gap_eV": {"r²SCAN+rVV10": 2.68, "HSE06-D3(BJ)": 3.54}, "dipole_e_Å": 0.25, "other_bonds_since_the_reactants": "Ga2–H119 and Ga10–H131 formed"}, {"state": "the path's start", "is": "a minimum", "energy_eV": -1.56, "lengths_Å": {"B113–N14": 1.69, "C114–Ga2": 2.9, "B113–C114": 1.65}, "other_bonds_since_the_reactants": "Ga2–H120 and Ga10–H131 formed"}, {"state": "the saddle", "is": "a saddle", "energy_eV": -1.09, "lengths_Å": {"B113–N14": 1.59, "C114–Ga2": 2.19, "B113–C114": 2.0}, "angles_deg": {"C114–B113–N14": 115, "B113–C114–Ga2": 97}, "imaginary_wavenumber_per_cm": 355, "stiff_vibrations_per_cm": [1428, 2856, 3108], "bonded_neighbours_Å": {"Ga2": "N6 1.87, N22 1.95, N23 1.96, C114 2.19", "N14": "B113 1.59, Ga10 1.90, Ga19 1.96, Ga18 1.98", "B113": "N14 1.59, C121 1.62, C128 1.62, C114 2.00", "C114": "H119 1.09, H120 1.11, C115 1.54, B113 2.00, Ga2 2.19"}, "bader_charges_e": {"Ga2": 1.63, "N14": -1.77, "B113": 1.98, "C114": -0.55, "sum over the atoms from the gas": 0.15}, "gap_eV": {"r²SCAN+rVV10": 2.42, "HSE06-D3(BJ)": 3.28}, "dipole_e_Å": 0.47}, {"state": "the path's end", "is": "a minimum", "energy_eV": -1.88, "lengths_Å": {"B113–N14": 1.49, "C114–Ga2": 1.99, "B113–C114": 3.02}, "stiff_vibrations_per_cm": [1447, 3030, 3090], "bonded_neighbours_Å": {"Ga2": "N6 1.89, N22 2.03, N23 2.04, C114 1.99", "N14": "B113 1.49, Ga10 1.93, Ga19 2.00, Ga18 2.05", "B113": "N14 1.49, C128 1.58, C121 1.59", "C114": "H119 1.09, H120 1.09, C115 1.53, Ga2 1.99"}, "bader_charges_e": {"Ga2": 1.55, "N14": -1.84, "B113": 2.09, "C114": -0.33, "sum over the atoms from the gas": 0.31}, "gap_eV": {"r²SCAN+rVV10": 2.15, "HSE06-D3(BJ)": 3.01}, "dipole_e_Å": 0.46}]}, "structures": {"about": "Positions in Å of the reacting groups and the atoms that hold them, with the vacuum along +z. The slab is periodic in its plane, so two bonded atoms may be printed a cell apart. The minima and saddles are r²SCAN+rVV10's.", "the path's start": "Ga2 4.76 2.71 13.71; N6 4.76 4.53 13.90; Ga10 4.76 -2.51 13.73; N14 4.76 -0.66 14.05; Ga18 3.18 -0.03 13.07; Ga19 6.35 -0.03 13.10; N22 3.19 1.91 12.97; N23 6.34 1.90 13.00; B113 4.69 -0.42 15.72; C114 4.21 1.11 16.08; C115 2.74 1.50 16.17; H116 2.58 2.59 16.20; H117 2.13 1.04 15.38; H118 2.31 1.10 17.09; H119 4.67 1.41 17.03; H120 4.78 1.82 15.40; C121 6.17 -0.66 16.37; C122 6.21 -0.65 17.90; H123 7.22 -0.82 18.28; H124 5.87 0.30 18.31; H125 5.57 -1.43 18.33; H126 6.60 -1.62 16.03; H127 6.90 0.08 16.00; C128 3.65 -1.52 16.34; C129 4.13 -2.97 16.33; H130 3.35 -3.73 16.34; H131 4.79 -3.30 15.47; H132 4.82 -3.18 17.16; H133 3.45 -1.27 17.39; H134 2.67 -1.44 15.85", "the saddle": "Ga2 4.73 2.58 13.92; N6 4.75 4.45 13.92; Ga10 4.76 -2.45 13.72; N14 4.78 -0.57 14.01; Ga18 3.15 -0.01 13.05; Ga19 6.40 -0.01 13.04; N22 3.17 1.91 12.95; N23 6.34 1.91 13.02; B113 4.82 -0.12 15.54; C114 4.21 1.76 15.88; C115 2.71 1.99 16.09; H116 2.42 3.02 15.86; H117 2.10 1.27 15.53; H118 2.41 1.84 17.14; H119 4.61 1.33 16.80; H120 4.74 2.73 16.02; C121 6.28 -0.12 16.23; C122 6.34 0.08 17.75; H123 7.37 -0.03 18.11; H124 6.01 1.08 18.06; H125 5.73 -0.64 18.29; H126 6.76 -1.09 16.01; H127 6.97 0.59 15.76; C128 3.73 -0.96 16.39; C129 4.14 -2.42 16.57; H130 3.35 -3.05 16.99; H131 4.40 -2.97 15.63; H132 5.03 -2.53 17.19; H133 3.63 -0.55 17.40; H134 2.74 -0.91 15.94", "the path's end": "Ga2 4.73 2.69 14.08; N6 4.76 4.57 13.87; Ga10 4.75 -2.60 13.62; N14 4.81 -0.72 14.06; Ga18 3.15 0.00 13.09; Ga19 6.39 0.00 13.07; N22 3.20 1.91 13.00; N23 6.30 1.92 13.05; B113 4.87 -0.78 15.54; C114 4.36 2.16 15.96; C115 2.87 2.22 16.30; H116 2.46 3.21 16.12; H117 2.29 1.47 15.72; H118 2.67 1.97 17.35; H119 4.76 1.18 16.23; H120 4.91 2.87 16.59; C121 6.22 -0.59 16.36; C122 6.11 -0.40 17.87; H123 7.10 -0.30 18.32; H124 5.55 0.51 18.11; H125 5.60 -1.23 18.36; H126 6.80 -1.51 16.17; H127 6.87 0.17 15.91; C128 3.67 -1.44 16.34; C129 3.99 -2.93 16.53; H130 3.15 -3.49 16.95; H131 4.23 -3.49 15.59; H132 4.86 -3.08 17.17; H133 3.56 -0.99 17.33; H134 2.71 -1.31 15.83"}, "run_times": ["relaxations with the learned potential PET-MAD and D3(BJ) (112 atoms): 22 s on 8 vCPUs (Intel Xeon).", "search for the step's paths with the learned potential PET-MAD and D3(BJ) (134 atoms): 4,437 s on 16 vCPUs (AMD EPYC).", "r²SCAN+rVV10 relaxation in our DFT code, with the learned potential PET-MAD choosing the steps, 4 runs (112 to 134 atoms): 55 to 261 s each on 16 vCPUs (AMD EPYC, Intel Xeon 6975P-C, Intel Xeon Platinum 8259CL).", "r²SCAN+rVV10 single point in our DFT code, with a search for lower electronic states, 7 runs (112 to 134 atoms): 89 to 1,037 s each on 16 vCPUs (AMD EPYC, Intel Xeon).", "r²SCAN+rVV10 relaxation of a molecule in our DFT code, with the learned potential PET-MAD choosing the steps (22 atoms): 72 s on 8 vCPUs (AMD EPYC).", "r²SCAN+rVV10 single point of a molecule in our DFT code, with a search for lower electronic states, 2 runs (22 atoms): 29 to 63 s each on 8 vCPUs (AMD EPYC, Intel Xeon).", "r²SCAN+rVV10 search for saddles and their ends in our DFT code, with the learned potential PET-MAD choosing the steps (134 atoms): 1,542 s on 16 vCPUs (Intel Xeon 6975P-C).", "rev-vdW-DF2 single point of a molecule in our DFT code, with a search for lower electronic states (22 atoms): 21 s on 8 vCPUs (AMD EPYC).", "RPBE single point of a molecule in our DFT code, with a search for lower electronic states (22 atoms): 11 s on 8 vCPUs (AMD EPYC).", "HSE06-D3(BJ) single point of a molecule in our DFT code, with a search for lower electronic states (22 atoms): 25 s on 8 vCPUs (AMD EPYC).", "ωB97M-V single point of a molecule in our DFT code, with a search for lower electronic states (22 atoms): 162 s on 8 vCPUs (Intel Xeon).", "rev-vdW-DF2 single point in our DFT code, with a search for lower electronic states (112 atoms): 70 s on 16 vCPUs (AMD EPYC).", "RPBE single point in our DFT code, with a search for lower electronic states (112 atoms): 53 s on 16 vCPUs (AMD EPYC).", "HSE06-D3(BJ) single point in our DFT code, with a search for lower electronic states (112 atoms): 26 s on one H200.", "ωB97M-V single point in our DFT code, with a search for lower electronic states (112 atoms): 59 s on one H200.", "r²SCAN+rVV10 single point in our DFT code, with a search for lower electronic states (112 atoms): 360 s on 32 vCPUs (AMD EPYC 9755).", "rev-vdW-DF2 single points on 3 structures in our DFT code, with a search for lower electronic states (134 atoms): 660 s on 16 vCPUs (Intel Xeon).", "RPBE single points on 3 structures in our DFT code, with a search for lower electronic states (134 atoms): 612 s on 16 vCPUs (Intel Xeon).", "HSE06-D3(BJ) single points on 3 structures in our DFT code, with a search for lower electronic states (134 atoms): 3,867 s on 16 vCPUs (Intel Xeon).", "ωB97M-V single points on 3 structures in our DFT code, with a search for lower electronic states (134 atoms): 16,983 s on 16 vCPUs (Intel Xeon).", "r²SCAN+rVV10 single points on 3 structures in our DFT code, with a search for lower electronic states (134 atoms): 1,030 s on 32 vCPUs (AMD EPYC 9755).", "r²SCAN+rVV10 force constants by finite differences in our DFT code, 4 runs (112 to 134 atoms): 834 to 2,349 s each on 16 vCPUs (AMD EPYC).", "r²SCAN+rVV10 force constants by finite differences in our DFT code (22 atoms): 457 s on 8 vCPUs (Intel Xeon)."]}